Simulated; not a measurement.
{"formula": "NbTe2", "space_group": "P6_3/mmc", "property": "Bader charges", "method": {"name": "r²SCAN+rVV10, with Bader's analysis of the density", "program": "our DFT code", "known_error": "In our tests on over 100 crystals, our DFT code's and VASP's mean charges of an element differed by 0.01 e in the median, and by about 0.3 e at most, in perchlorates, where our DFT code's match a calculation with all the electrons."}, "notes": ["A Bader charge is not an oxidation state: in a salt it's usually smaller, and in an alloy it also counts how the atoms share the space.", "Our own script averages the atoms' charges, and gives any maximum of the density on a bond between two like atoms of a non-metal or metalloid to those atoms.", "Electrons between the atoms, as in an electride, count as an atom's unless the density has a maximum there.", "The values leave out spin–orbit coupling.", "The remaining notes are on the crystal's structure and ground state.", "r²SCAN+rVV10 can give a metal moments that are too large, or that the real one lacks, and can choose the wrong order."], "caution": "The crystal's structure or ground state is in some doubt; see the notes after the results.", "structure": {"cell": {"a": 3.701, "c": 27.557}, "sites": [["Nb", "2a", 0, 0, 0], ["Nb", "2b", 0, 0, 0.25], ["Te", "4f", "1/3", "2/3", 0.0657], ["Te", "4f", "1/3", "2/3", 0.6841]], "relaxed_in": "r²SCAN+rVV10", "starting_structure": "a guess, made by putting other elements into another crystal's structure, and relaxing or resizing it with learned potentials"}, "values": {"mean_charges_e": {"Nb": 1.21, "Te": -0.61}, "mean_basin_volumes_Å3": {"Nb": 15.7, "Te": 33.0}}, "ground_state": {"method": "r²SCAN+rVV10", "program": "our DFT code", "energy_above_hull_meV_per_atom": 16, "magnetic_order": "antiferromagnetic", "kind_of_order_is_decided_in_this_method": false}, "notes_on_the_results": {"notes": ["The remaining notes are on the crystal's structure and ground state.", "The crystal lies 16 meV per atom above another structure of this formula, a measured one (COD 2310357) in space group C2/m.", "The magnetic order is undecided, since the lowest states are too close to rank with confidence.", "A further run with spin–orbit coupling ended with markedly other moments than the ground state's, which may or may not be the coupling's doing."]}, "run_times": {"this_property": ["Our DFT code, r²SCAN+rVV10 single point with Bader charges (12 atoms, 338 k-points, spin-polarised): 2.2 min on 16 vCPUs (AMD EPYC)."]}}